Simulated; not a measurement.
{"formula": "Ni2MnSn", "space_group": "Fm-3m", "property": "relaxed structure and ground state", "method": {"name": "vdW-DF2", "program": "VASP 6.6.1", "in_general": "The crystal is relaxed with density functional theory in VASP, a plane-wave PAW code, using vdW-DF2, a nonlocal van der Waals functional, with spin. DFT starts from a learned potential's guess (PET-MAD or PET-OMat) where that lies near the starting structure, and from the starting structure too where the guess goes far. A few collinear magnetic orders are tried wherever a moment survives, and the relaxation keeps the starting symmetry unless such an order lowers it. All this is at 0 K, for perfectly ordered crystals, without zero-point energy, spin–orbit coupling or a Hubbard U. VASP gives the energies, forces and stresses, and our own optimiser moves the atoms and the cell, with the stress corrected for the finite cutoff.", "caveats": ["This functional's exchange is a GGA's, which makes a magnetic insulator's gap far too narrow, or closes it. In our test rev-vdW-DF2 gave NiCl₂ 1.0 eV, where HSE06 gave 4.2."]}, "notes": ["This functional's exchange is a GGA's, which makes a magnetic insulator's gap far too narrow, or closes it. In our test rev-vdW-DF2 gave NiCl₂ 1.0 eV, where HSE06 gave 4.2."], "values": {"volume_Å3_per_atom": 15.05, "density_g_per_cm3": 8.03, "formation_energy_eV_per_atom": -0.017, "band_gap_eV": 0.0, "magnetic_order": "ferromagnetic", "net_spin_moment_μB_per_formula_unit": 4.08, "largest_atomic_spin_moment_μB": 3.6}, "structure": {"cell": {"a": 6.221}, "sites": [["Ni", "8c", 0.25, 0.25, 0.25], ["Mn", "4a", 0, 0, 0], ["Sn", "4b", 0.5, 0.5, 0.5]], "relaxed_in": "vdW-DF2", "starting_structure": "a measured one from the Crystallography Open Database", "before_relaxation": {"space_group": "Fm-3m", "cell": {"a": 6.06}, "sites": [["Ni", "8c", 0.25, 0.25, 0.25], ["Mn", "4a", 0, 0, 0], ["Sn", "4b", 0.5, 0.5, 0.5]]}}, "measured": ["Measured at an unlisted temperature: a = 6.060 Å (Physica Status Solidi, Sectio A: Applied Research 76, K117, 1983; COD 1537755). The relaxed volume is 8.2% larger."], "notes_on_the_results": {"notes": ["Relaxed Ni₂MnSn: space group Fm-3m, 4 atoms in the primitive cell, 15.05 Å³ per atom, 8.03 g/cm³", "Neighbours: Ni has 4 Sn at 2.69 Å, 4 Mn at 2.69 Å and 6 Ni at 3.11 Å. Mn has 8 Ni at 2.69 Å and 6 Sn at 3.11 Å. Sn has 8 Ni at 2.69 Å and 6 Mn at 3.11 Å.", "Formation energy: −0.017 eV per atom, from ferromagnetic fcc Ni (space group Fm-3m), antiferromagnetic γ-Mn (space group I4/mmm, not its usual form) and grey Sn (space group Fd-3m).", "Magnetism: ferromagnetic, with a net moment of 4.08 μB per formula unit (μ₀M = 0.790 T). The moments within atomic spheres, whose radii are about 0.4 of each atom's shortest bond and so grow with it, are Ni 0.23, Mn 3.60 μB.", "This is the lowest state found from five collinear starts. On the structure relaxed from parallel spins, rougher runs with fewer k-points give the states these energies in meV per Mn, by the share of Mn–Mn pairs that are opposed: parallel, 0; 1/4 at 4.40 Å and half at 6.22 Å, +42; 2/3 at 4.40 Å and 1/3 at 6.22 Å, +47; half at 4.40 Å and all at 6.22 Å, +57. With each relaxed and with the full k-points, the best other state of short period lies 56 meV per Mn higher. An order that turns over less often, as with two layers up and two down, or unevenly, as with one spin in four, lies closer to parallel spins, at +42 meV per Mn in the rougher runs, but isn't counted as the best other state. The list leaves out further states, from +77 up.", "Band gap (vdW-DF2): none, so it is a metal. The density of states at the Fermi level, averaged over about 0.1 eV, is 0.70 per eV per atom. Its spin polarisation is 27%, in favour of the minority spin."]}, "run_times": {"this_calculation": ["VASP, vdW-DF2 single point, 7 runs (spin-polarised): from 28 s (4 atoms, 5×5×5 k-mesh, light settings) to 4.2 min (8 atoms, 500 k-points) on 16 vCPUs, summing to 11 min.", "VASP, vdW-DF2 single point, 2 runs (16 atoms, 128 k-points, spin-polarised, light settings): 3.8 to 5.6 min each on 32 vCPUs.", "The learned potential PET-OMat, finite-difference Hessian to precondition DFT's relaxation, 3 runs: from 9 s (4 atoms) to 12 s (8 atoms) on 4 vCPUs (AMD EPYC), summing to 31 s.", "VASP, vdW-DF2 relaxation, 3 runs (spin-polarised, 3 steps): from 3.0 min (4 atoms, 7×7×7 k-mesh) to 12 min (8 atoms, 500 k-points) on 16 vCPUs, summing to 19 min.", "VASP, vdW-DF2 single point with band energies (4 atoms, 12×12×12 k-mesh, bands at 72 k-points, spin-polarised): 2.5 min on 16 vCPUs (AMD EPYC).", "Together these used 14 vCPU-hours."]}}